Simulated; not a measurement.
{"formula": "Tl2Cr2O7", "space_group": "P-1", "property": "Bader charges", "method": {"name": "r²SCAN, with Bader's analysis of the density", "program": "our DFT code", "known_error": "In our tests on over 100 crystals, our DFT code's and VASP's mean charges of an element differed by 0.01 e in the median, and by about 0.3 e at most, in perchlorates, where our DFT code's match a calculation with all the electrons."}, "notes": ["Sites are numbered by element in the order of the structure's list, and are given only where an element's atoms differ by 0.05 e or more.", "A Bader charge is not an oxidation state: in a salt it's usually smaller, and in an alloy it also counts how the atoms share the space.", "Our own script averages the atoms' charges, and gives any maximum of the density on a bond between two like atoms of a non-metal or metalloid to those atoms.", "The values leave out spin–orbit coupling.", "The remaining notes are on the crystal's structure and ground state.", "The gap in r²SCAN is typically 20 to 30% too narrow, by our tests."], "values": {"mean_charges_e": {"Tl": 0.91, "Cr": 2.16, "O": -0.88}, "charges_of_unlike_sites_e": {"O1": -0.84, "O2": -0.84, "O3": -0.87, "O4": -0.88, "O5": -0.83, "O6": -1.05, "O7": -0.84}, "mean_basin_volumes_Å3": {"Tl": 27.5, "Cr": 7.3, "O": 16.4}}, "structure": {"cell": {"a": 7.302, "b": 7.454, "c": 7.689, "alpha": 109.15, "beta": 91.57, "gamma": 109.14}, "sites": [["Tl", "2i", 0.1204, 0.0077, 0.2539], ["Tl", "2i", 0.3098, 0.5848, 0.7331], ["Cr", "2i", 0.1973, 0.5149, 0.247], ["Cr", "2i", 0.4205, 0.1243, 0.7785], ["O", "2i", 0.025, 0.3291, 0.0949], ["O", "2i", 0.1006, 0.6575, 0.3887], ["O", "2i", 0.2652, 0.1551, 0.6473], ["O", "2i", 0.3117, 0.425, 0.3618], ["O", "2i", 0.3249, 0.0871, 0.9549], ["O", "2i", 0.365, 0.6533, 0.1344], ["O", "2i", 0.4816, 0.9338, 0.6656]], "relaxed_in": "r²SCAN", "starting_structure": "a measured one from the Crystallography Open Database"}, "ground_state": {"method": "r²SCAN", "program": "our DFT code", "energy_above_hull_meV_per_atom": 0, "magnetic_order": "none"}, "run_times": {"this_property": ["Our DFT code, r²SCAN single point with Bader charges (22 atoms, 120 k-points): 33 s on 16 vCPUs (AMD EPYC)."]}}